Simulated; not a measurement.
{"material": "amorphous La₂O₃", "defect": "interstitial Cu", "method": "These results are calculated by density functional theory, in the hybrid HSE06 unless a key names another functional. The film is modelled by 6 periodic cells, with no surface, which were chosen from 9 for a low energy and a wide gap. First the learned potential PET-MAD-S 1.6 quenched them from the melt at about 400 K/ps, with springs to keep hot anions from pairing. r²SCAN then aged each by keeping whichever of over 100 local disturbances lowered it, and r²SCAN+rVV10 relaxed it to zero stress. Plain r²SCAN then relaxed its atoms once more. Each site is a random hollow of a cell. The film only relaxes about the defect, and isn't melted or annealed with it, so an impurity that was there during growth may be bonded otherwise. The search can move the defect by a bond or more, and to another place at each charge. Our plane-wave PAW DFT code relaxed each charge at fixed volume and spin, first in r²SCAN (500 eV) from distorted starts and from the neighbouring charges' structures, and then in HSE06 (450 eV) from the best of those, at Γ. Spin–orbit coupling and zero-point motion are left out. Charged cells have Kumagai and Oba's correction, and vertical levels that of Gake et al., both in our own code, with the film's dielectric constants from perturbation theory in r²SCAN, at Γ in one to three of its cells.", "known_error": "In our tests, mostly on vacancies, H and main-group guests in oxides and nitrides, a site's thermodynamic level in HSE06 moved by 0.05 eV in VASP at the same structures (root mean square), by 0.2 in a cell four times as large, and by 0.2 with 60% more starts, which moved a mean of six sites by 0.1. Most hardly moved, and a few by 1 eV or more. Those starts moved HSE06's vertical levels by 0.4 eV, and formation energies in both HSE06 and r²SCAN by 0.2, apart from two sites in Si₃N₄. Where we compared them, HSE06's gaps of such cells lay from about 1.5 eV under measured ones (SiO₂ and AlN) to about 1 over (Nb₂O₅), so whether a level near an edge is in a real film's gap isn't settled.", "check_against_measurements": "In HSE06, eleven vertical levels in amorphous oxides were 0.9 eV from measured absorption, photoemission and detrapping energies (root mean square), which misses our bar of 0.6, though an absorption also has the attraction that these leave out. The error in a change was 1.2 eV, against 2.1 for predicting none. HSE06's thermodynamic levels in two silicate glasses failed against redox potentials in melts: under 80% of pairs were in order, and changes were worse than predicting none. A melt compensates each charge and these cells don't, and the errors follow the defect's charge, by about 1 eV for each unit.", "definitions": "A level is the Fermi level at which two relaxed charges are equal in energy, whatever barrier lies between them. A vertical level keeps the atoms of its first charge, and has no attraction between electron and hole. Each method's edges are its own highest filled and lowest empty levels of the same cell with nothing added. They can be tail states, and they and the film's own traps can lie on the miscoordinated atoms that a fast quench leaves. U is the level at which a charge gains an electron less that at which it loses one. It is given only at sites where every carrier is on or beside the defect, and the spin on the Cu changes in both steps with no bond between anions made or broken, so its mean needn't be the difference of the mean levels. A carrier counts as spread if under about half of it lies in a sphere of 15 atoms' volume. So small a cell can't hold a shallow, hydrogen-like state. A state with no unpaired electron is spin-restricted. Each method has its own state of each charge, which is the lowest that it found, except that one with a spread carrier has to be 0.7 eV lower to count, and one with a carrier trapped elsewhere 0.5 eV. Charges that weren't tried can be lower, as the film itself can trap further carriers. A bond is any contact within 0.45 Å of the covalent radii's sum that no third atom bridges at over 80°. Formation energies have the Fermi level at the method's own valence edge, and exchange atoms with fcc Cu. They leave out what the glass itself gained, where undoing the defect shows a gain. If the Cu held all the change, its formal valence would be the charge. An atom's spin or share is that in its Voronoi cell.", "charges_tried": ["+3", "+2", "+1", "0", "−1"], "site": "4 of 6", "place_angstrom": [10.02, 2.43, 3.46], "the_host_cells_atoms_by_number_of_bonds_in_r2scan": {"La": {"5": 1, "6": 29, "7": 12}, "O": {"3": 2, "4": 48, "5": 13}}, "structure_before_relaxing_made_from_the_r2scan_host": {"lattice_angstrom": [[11.757, 0.444, 0.135], [0.454, 12.668, -0.64], [0.139, -0.635, 12.331]], "positions_angstrom": {"La1": [8.71, 5.43, 1.19], "La2": [9.55, 11.95, 7.87], "La3": [7.86, 2.36, 2.75], "La4": [1.95, 3.36, 6.98], "La5": [11.93, 8.4, 2.04], "La6": [4.25, 1.99, 0.21], "La7": [7.84, 1.66, 11.31], "La8": [10.74, 0.7, 5.07], "La9": [5.92, 7.7, 11.26], "La10": [7.96, 8.59, 8.49], "La11": [1.58, 0.22, 9.69], "La12": [5.89, 8.88, 5.01], "La13": [4.77, 3.44, 4.09], "La14": [8.48, 4.96, 9.33], "La15": [11.64, 6.86, 7.69], "La16": [9.58, 9.23, 5.08], "La17": [0.75, 4.05, 10.49], "La18": [1.77, 1.39, 3.23], "La19": [6.97, 2.6, 7.31], "La20": [8.02, 5.66, 5.15], "La21": [7.64, 12.29, 4.85], "La22": [10.27, 7.35, 11.23], "La23": [2.16, 4.77, 1.53], "La24": [5.25, -0.96, 9.1], "La25": [11.74, 10.65, 10.45], "La26": [5.3, 6.48, 2.18], "La27": [1.14, 10.42, 6.13], "La28": [3.4, 10.69, 11.77], "La29": [4.45, 4.34, 10.56], "La30": [5.99, 12.09, 1.92], "La31": [3.02, 10.23, 2.89], "La32": [3.41, 8.79, 8.27], "La33": [8.03, 10.83, 11.3], "La34": [2.44, 7.03, 4.78], "La35": [10.4, 11.67, 1.53], "La36": [8.1, 8.89, 1.88], "La37": [10.56, 2.59, 7.92], "La38": [-0.41, 4.47, 4.18], "La39": [3.42, 0.09, 6.18], "La40": [2.16, 7.85, -0.99], "La41": [11.33, 1.46, 12.9], "La42": [5.42, 6.02, 7.64], "O43": [1.22, 5.28, 5.9], "O44": [2.26, 9.37, 10.19], "O45": [12.27, 3.6, 2.28], "O46": [11.42, 0.79, 2.72], "O47": [8.13, 8.54, 11.21], "O48": [9.83, 7.42, 1.35], "O49": [8.14, 11.16, 1.25], "O50": [3.04, 2.19, 5.17], "O51": [7.15, 7.37, 3.6], "O52": [9.23, 4.46, 3.45], "O53": [9.61, 6.99, 8.87], "O54": [2.68, 3.68, -0.59], "O55": [0.21, 11.49, 8.22], "O56": [11.57, 2.82, 5.55], "O57": [4.14, 5.89, 12.44], "O58": [7.67, 10.12, 3.98], "O59": [8.8, 4.18, 7.06], "O60": [11.78, 2.26, 10.63], "O61": [3.45, 11.12, 7.32], "O62": [9.78, 4.99, 11.3], "O63": [6.14, 4.03, 8.84], "O64": [3.19, -0.22, 2.12], "O65": [0.87, 6.11, 3.08], "O66": [4.05, 6.95, 9.64], "O67": [11.14, 9.86, 0.01], "O68": [1.39, 9.01, 4.0], "O69": [4.2, 7.62, 6.37], "O70": [7.09, 7.39, 6.56], "O71": [13.69, 14.31, 7.12], "O72": [5.5, 10.52, 0.1], "O73": [5.76, 9.51, 9.17], "O74": [6.49, 4.34, 2.66], "O75": [6.12, 1.35, 4.09], "O76": [7.22, -0.28, 10.12], "O77": [0.99, 5.61, 12.44], "O78": [6.4, 1.03, 0.96], "O79": [5.87, 2.76, 11.55], "O80": [8.88, 1.02, 6.71], "O81": [3.78, -0.25, 10.81], "O82": [12.29, 7.08, 9.96], "O83": [5.61, 0.5, 7.2], "O84": [6.84, 6.63, 9.42], "O85": [1.34, 8.31, 6.98], "O86": [6.98, 7.05, 0.62], "O87": [3.42, 2.74, 2.22], "O88": [8.81, 0.43, 3.86], "O89": [9.71, -0.54, 12.38], "O90": [10.12, 6.95, 5.48], "O91": [10.69, 11.2, 5.74], "O92": [6.01, 4.39, 5.95], "O93": [0.95, -0.69, 11.87], "O94": [3.63, 5.39, 3.43], "O95": [8.66, 2.35, 9.26], "O96": [4.29, 8.31, 3.43], "O97": [7.96, 10.53, 6.83], "O98": [9.0, 3.03, 0.78], "O99": [5.02, 11.23, 4.12], "O100": [2.27, 9.46, 0.83], "O101": [10.22, 9.7, 2.94], "O102": [9.67, 10.15, 9.38], "O103": [11.62, 4.51, 8.41], "O104": [2.73, 4.11, 9.02], "O105": [1.92, 11.98, 4.32], "Cu106": [10.02, 2.43, 3.46]}}, "gap_in_hse06_ev": 4.81, "gap_in_r2scan_ev": 3.78, "levels": [{"charges": "+3/+2", "above_valence_edge_in_hse06_ev": 0.86, "below_conduction_edge_in_hse06_ev": 3.95, "above_valence_edge_in_r2scan_ev": 0.32}, {"charges": "+2/+1", "above_valence_edge_in_hse06_ev": 1.62, "below_conduction_edge_in_hse06_ev": 3.19, "above_valence_edge_in_r2scan_ev": 1.09}, {"charges": "+1/0", "above_valence_edge_in_hse06_ev": 4.13, "below_conduction_edge_in_hse06_ev": 0.68, "above_valence_edge_in_r2scan_ev": 3.43}, {"charges": "0/−1", "above_valence_edge_in_hse06_ev": 3.73, "below_conduction_edge_in_hse06_ev": 1.08, "above_valence_edge_in_r2scan_ev": 2.98}, {"charges": "+1/−1", "above_valence_edge_in_hse06_ev": 3.93, "below_conduction_edge_in_hse06_ev": 0.88, "above_valence_edge_in_r2scan_ev": 3.2}], "vertical_levels": [{"from_charge": "+3", "to_charge": "+2", "above_valence_edge_in_hse06_ev": 2.37, "below_conduction_edge_in_hse06_ev": 2.45}, {"from_charge": "+2", "to_charge": "+1", "above_valence_edge_in_hse06_ev": 3.27, "below_conduction_edge_in_hse06_ev": 1.54}, {"from_charge": "+1", "to_charge": "+2", "above_valence_edge_in_hse06_ev": -0.16, "below_conduction_edge_in_hse06_ev": 4.97, "notes_on_hse06": ["Here it lies within the valence band."]}, {"from_charge": "0", "to_charge": "+1", "above_valence_edge_in_hse06_ev": 2.92, "below_conduction_edge_in_hse06_ev": 1.9}, {"from_charge": "0", "to_charge": "−1", "above_valence_edge_in_hse06_ev": 4.77, "below_conduction_edge_in_hse06_ev": 0.05}, {"from_charge": "−1", "to_charge": "0", "above_valence_edge_in_hse06_ev": 2.38, "below_conduction_edge_in_hse06_ev": 2.43}], "u_by_charge_in_hse06_ev": {"+2": 0.76, "+1": 2.51, "0": -0.4}, "states_in_hse06": [{"charge": "+3", "unpaired_electrons": 0, "carriers": "on or beside the defect", "lowest_of_the_charges_tried_at_fermi_levels": "below 0.86 eV", "formation_energy_in_r2scan_ev": -2.6, "correction_included_in_hse06_ev": 0.94, "bonds_of_the_added_Cu": "O at 1.80, O at 1.82, O at 1.82, O at 1.93 Å", "other_minima": [{"uncorrected_energy_over_this_in_hse06_ev": 0.11, "unpaired_electrons": 0}, {"uncorrected_energy_over_this_in_hse06_ev": 0.86, "unpaired_electrons": 2}], "unpaired_electrons_tried_in_either_method": [0, 2], "starts": {"HSE06": 4, "r²SCAN": 30}, "largest_force_ev_per_angstrom": 0.006, "relaxed_positions_of_atoms_that_moved_over_0.15_angstrom": {"La1": [8.0, 5.37, 0.89], "La3": [7.81, 2.12, 2.64], "La4": [2.2, 3.42, 6.97], "La5": [11.26, 7.46, 2.65], "La6": [4.41, 2.05, 0.2], "La7": [7.84, 2.23, 10.8], "La8": [10.64, 0.57, 5.02], "La9": [6.06, 7.84, 11.07], "La10": [8.1, 8.67, 8.38], "La11": [1.91, 0.09, 9.73], "La14": [8.82, 5.08, 8.88], "La15": [12.11, 6.84, 8.16], "La16": [9.38, 9.2, 5.06], "La17": [0.29, 3.8, 10.89], "La18": [1.79, 1.21, 3.28], "La19": [7.17, 2.68, 7.11], "La20": [7.74, 5.8, 4.72], "La22": [10.21, 7.28, 11.39], "La23": [2.07, 4.63, 1.46], "La24": [5.47, -0.86, 9.05], "La25": [11.82, 10.5, 10.29], "La26": [4.92, 6.65, 2.21], "La28": [3.51, 10.61, 11.83], "La31": [2.83, 10.14, 3.01], "La32": [3.63, 8.81, 8.43], "La33": [8.1, 10.97, 11.3], "La34": [2.56, 7.05, 5.09], "La35": [10.52, 11.34, 1.5], "La36": [7.87, 8.92, 1.79], "La37": [11.11, 2.17, 8.14], "La38": [-0.88, 4.27, 5.14], "La40": [1.97, 7.86, -0.59], "La41": [11.27, 0.99, 12.64], "La42": [5.41, 5.81, 7.74], "O43": [1.12, 5.33, 6.02], "O44": [2.32, 9.19, 10.27], "O45": [11.87, 3.75, 0.91], "O47": [8.28, 8.58, 11.24], "O48": [9.37, 7.15, 1.29], "O49": [8.27, 11.14, 1.18], "O51": [6.8, 7.54, 3.43], "O52": [9.23, 4.23, 3.34], "O53": [9.96, 7.18, 8.82], "O54": [2.67, 3.69, -0.8], "O55": [0.28, 11.61, 8.09], "O56": [11.58, 2.54, 5.73], "O57": [3.68, 5.61, 12.64], "O59": [8.82, 4.49, 6.55], "O60": [11.78, 2.0, 10.46], "O61": [3.59, 11.17, 7.47], "O62": [9.54, 4.81, 11.14], "O63": [6.64, 3.84, 9.01], "O64": [3.19, -0.33, 2.23], "O65": [0.01, 4.5, 2.96], "O66": [4.22, 6.91, 9.86], "O67": [11.34, 9.71, -0.19], "O68": [1.27, 8.75, 4.22], "O69": [4.38, 7.57, 6.53], "O70": [7.6, 7.81, 6.18], "O71": [14.08, 14.44, 7.31], "O72": [5.64, 10.52, 0.16], "O73": [5.95, 9.6, 9.22], "O74": [6.4, 4.61, 2.72], "O76": [7.34, 0.1, 10.15], "O77": [0.72, 5.66, 12.92], "O79": [6.0, 3.1, 11.82], "O80": [8.83, 0.95, 6.58], "O81": [3.99, -0.2, 10.91], "O82": [12.39, 6.57, 10.35], "O84": [7.07, 6.69, 9.16], "O85": [1.56, 8.31, 7.26], "O86": [6.55, 7.12, 0.53], "O87": [3.27, 2.65, 2.14], "O88": [8.79, 0.35, 3.73], "O89": [9.85, -0.85, 12.38], "O90": [10.02, 6.96, 4.63], "O93": [1.07, -0.92, 11.71], "O94": [3.33, 5.39, 3.45], "O95": [8.98, 2.44, 8.91], "O96": [4.07, 8.31, 3.66], "O97": [7.79, 10.8, 6.91], "O98": [9.26, 3.17, 0.95], "O100": [2.61, 9.54, 0.87], "O101": [10.06, 9.42, 2.82], "O102": [9.65, 10.3, 9.28], "O103": [11.68, 4.35, 8.49], "O104": [3.63, 4.44, 8.35], "O105": [1.85, 11.91, 4.43], "Cu106": [10.54, 4.05, 2.09]}}, {"charge": "+2", "unpaired_electrons": 1, "carriers": "on or beside the defect", "lowest_of_the_charges_tried_at_fermi_levels": "above 0.86 eV and below 1.62 eV", "formation_energy_in_r2scan_ev": -2.29, "correction_included_in_hse06_ev": 0.5, "bonds_of_the_added_Cu": "O at 1.82, O at 1.83, O at 1.89 Å", "atoms_with_most_spin": [{"atom": "Cu106", "spin": 0.64}, {"atom": "O65", "spin": 0.18, "from_the_added_atom_angstrom": 1.9, "bonds": "Cu at 1.89, La at 2.37, La at 2.46, La at 2.50 Å"}], "other_minima": [{"uncorrected_energy_over_this_in_hse06_ev": 0.06, "unpaired_electrons": 1}], "unpaired_electrons_tried_in_either_method": [1], "starts": {"HSE06": 4, "r²SCAN": 21}, "largest_force_ev_per_angstrom": 0.014, "relaxed_positions_of_atoms_that_moved_over_0.15_angstrom": {"La1": [8.26, 5.34, 0.96], "La3": [7.78, 2.15, 2.54], "La4": [2.22, 3.42, 7.0], "La5": [11.37, 7.59, 2.73], "La7": [7.71, 2.16, 10.85], "La9": [6.08, 7.8, 11.12], "La10": [8.11, 8.66, 8.4], "La11": [1.85, 0.07, 9.72], "La14": [8.84, 5.08, 8.97], "La15": [12.14, 6.88, 8.21], "La16": [9.34, 9.24, 5.09], "La17": [0.39, 3.82, 10.93], "La19": [7.2, 2.7, 7.15], "La20": [7.79, 5.77, 4.75], "La22": [10.26, 7.32, 11.42], "La24": [5.45, -0.88, 9.03], "La25": [11.81, 10.55, 10.34], "La26": [5.07, 6.59, 2.2], "La29": [4.39, 4.47, 10.61], "La31": [2.85, 10.14, 3.02], "La32": [3.64, 8.82, 8.44], "La33": [8.1, 10.97, 11.29], "La34": [2.6, 7.01, 5.06], "La35": [10.52, 11.4, 1.52], "La36": [7.93, 8.92, 1.8], "La37": [11.09, 2.22, 8.17], "La38": [-0.81, 4.38, 5.21], "La40": [2.02, 7.9, -0.56], "La41": [11.15, 1.12, 12.63], "La42": [5.46, 5.84, 7.73], "O43": [1.18, 5.37, 6.1], "O44": [2.32, 9.25, 10.27], "O45": [11.96, 3.77, 0.98], "O47": [8.28, 8.6, 11.26], "O48": [9.5, 7.22, 1.33], "O51": [6.88, 7.52, 3.45], "O52": [9.3, 4.28, 3.33], "O53": [9.98, 7.18, 8.85], "O54": [2.62, 3.78, -0.83], "O55": [0.28, 11.62, 8.08], "O56": [11.58, 2.61, 5.75], "O57": [3.77, 5.7, 12.65], "O58": [7.55, 10.23, 3.9], "O59": [8.87, 4.53, 6.62], "O60": [11.79, 2.04, 10.47], "O61": [3.57, 11.15, 7.44], "O62": [9.67, 4.9, 11.21], "O63": [6.62, 3.9, 9.0], "O65": [0.33, 4.83, 3.18], "O66": [4.23, 6.96, 9.86], "O67": [11.34, 9.76, -0.16], "O68": [1.29, 8.71, 4.19], "O69": [4.39, 7.59, 6.51], "O70": [7.56, 7.78, 6.22], "O71": [14.08, 14.44, 7.32], "O72": [5.56, 10.43, 0.21], "O73": [5.97, 9.59, 9.23], "O74": [6.49, 4.52, 2.73], "O76": [7.32, 0.01, 10.11], "O77": [0.81, 5.74, 12.98], "O78": [6.25, 0.93, 1.04], "O79": [5.8, 3.0, 11.75], "O81": [3.94, -0.23, 10.87], "O82": [12.45, 6.61, 10.38], "O83": [5.62, 0.65, 7.16], "O84": [7.1, 6.7, 9.2], "O85": [1.57, 8.34, 7.26], "O86": [6.71, 7.03, 0.53], "O87": [3.26, 2.69, 2.17], "O89": [9.83, -0.85, 12.4], "O90": [10.05, 7.03, 4.69], "O93": [1.0, -0.84, 11.76], "O94": [3.48, 5.39, 3.49], "O95": [8.97, 2.46, 8.96], "O96": [4.12, 8.28, 3.61], "O97": [7.8, 10.78, 6.88], "O98": [8.8, 2.94, 0.53], "O100": [2.46, 9.64, 0.89], "O101": [10.06, 9.51, 2.88], "O102": [9.66, 10.29, 9.28], "O103": [11.72, 4.38, 8.51], "O104": [3.66, 4.48, 8.32], "O105": [1.83, 11.92, 4.42], "Cu106": [10.84, 4.22, 2.35]}}, {"charge": "+1", "unpaired_electrons": 0, "carriers": "on or beside the defect", "lowest_of_the_charges_tried_at_fermi_levels": "above 1.62 eV and below 3.93 eV", "formation_energy_in_r2scan_ev": -1.19, "correction_included_in_hse06_ev": 0.2, "bonds_of_the_added_Cu": "O at 1.80, O at 1.80 Å", "other_minima": [{"uncorrected_energy_over_this_in_hse06_ev": 0.11, "unpaired_electrons": 0}], "unpaired_electrons_tried_in_either_method": [0, 2], "starts": {"HSE06": 5, "r²SCAN": 29}, "largest_force_ev_per_angstrom": 0.016, "relaxed_positions_of_atoms_that_moved_over_0.15_angstrom": {"La1": [8.24, 5.25, 1.01], "La2": [9.53, 12.14, 7.82], "La3": [7.74, 1.86, 2.38], "La4": [2.33, 3.49, 7.06], "La5": [11.03, 7.27, 2.66], "La7": [7.75, 2.24, 10.79], "La9": [6.01, 7.79, 11.07], "La10": [8.07, 8.69, 8.37], "La11": [1.88, 0.22, 9.81], "La13": [4.9, 3.37, 4.01], "La14": [8.88, 5.07, 8.88], "La15": [12.11, 7.04, 8.21], "La16": [9.39, 9.33, 5.08], "La17": [0.37, 3.93, 10.87], "La19": [7.18, 2.69, 7.15], "La20": [7.86, 5.78, 4.8], "La22": [10.08, 7.32, 11.3], "La24": [5.4, -0.88, 9.07], "La25": [11.9, 10.5, 10.16], "La26": [5.02, 6.76, 2.07], "La27": [1.09, 10.44, 6.32], "La28": [3.35, 10.63, 11.98], "La29": [4.4, 4.48, 10.66], "La30": [5.87, 11.83, 2.02], "La31": [2.75, 10.23, 3.13], "La32": [3.58, 8.83, 8.5], "La33": [8.24, 11.04, 11.28], "La34": [2.52, 6.87, 4.79], "La35": [10.7, 11.25, 1.47], "La36": [7.83, 8.98, 1.76], "La37": [11.15, 2.25, 8.12], "La38": [-0.62, 4.5, 5.19], "La40": [1.76, 7.94, -0.38], "La41": [11.19, 1.09, 12.69], "O43": [1.3, 5.46, 6.29], "O44": [2.46, 9.13, 10.5], "O45": [12.34, 3.19, 1.75], "O46": [11.53, 0.51, 2.73], "O48": [9.29, 7.31, 1.13], "O49": [8.28, 11.14, 1.16], "O51": [6.87, 7.45, 3.42], "O52": [9.65, 5.12, 3.13], "O53": [9.93, 7.22, 8.8], "O54": [2.61, 3.74, -0.81], "O55": [0.19, 11.86, 8.11], "O56": [11.62, 2.68, 5.65], "O57": [3.62, 5.77, 12.65], "O58": [7.48, 10.18, 3.88], "O59": [9.01, 4.5, 6.54], "O60": [11.81, 2.12, 10.58], "O61": [3.53, 11.23, 7.52], "O62": [9.68, 4.85, 11.12], "O63": [6.74, 3.89, 9.03], "O64": [3.15, -0.28, 2.32], "O65": [0.9, 5.5, 3.5], "O66": [4.32, 6.9, 9.69], "O67": [11.28, 9.67, -0.32], "O68": [1.42, 8.88, 4.57], "O69": [4.15, 7.59, 6.53], "O70": [7.3, 7.64, 6.3], "O71": [14.09, 14.51, 7.34], "O72": [5.33, 10.1, 0.52], "O73": [5.9, 9.59, 9.19], "O74": [6.85, 4.13, 2.76], "O75": [6.07, 1.22, 3.98], "O76": [7.29, 0.06, 10.12], "O77": [0.62, 5.43, 12.91], "O78": [6.19, 0.76, 0.99], "O79": [5.81, 2.99, 11.77], "O80": [8.78, 0.98, 6.54], "O81": [3.92, -0.28, 10.94], "O82": [12.43, 6.67, 10.37], "O83": [5.64, 0.67, 7.19], "O84": [7.14, 6.7, 9.18], "O85": [1.17, 8.8, 7.98], "O86": [6.61, 6.89, 0.37], "O88": [8.81, 0.32, 3.74], "O89": [9.92, -0.85, 12.43], "O90": [10.09, 7.15, 5.0], "O93": [1.0, -0.89, 11.7], "O95": [9.02, 2.36, 8.9], "O96": [4.06, 8.31, 3.51], "O97": [7.8, 10.75, 6.87], "O98": [8.84, 2.88, 0.5], "O99": [4.85, 11.18, 4.24], "O100": [1.97, 9.78, 1.07], "O101": [10.06, 9.42, 2.89], "O102": [9.67, 10.35, 9.28], "O103": [11.74, 4.42, 8.55], "O104": [3.83, 4.35, 8.39], "O105": [1.84, 12.0, 4.56], "Cu106": [10.91, 4.05, 2.42]}}, {"charge": "0", "unpaired_electrons": 1, "carriers": "on or beside the defect", "formation_energy_in_r2scan_ev": 2.24, "bonds_of_the_added_Cu": "O at 1.90, O at 1.91, La at 2.94, La at 3.42, La at 3.81 Å", "atoms_with_most_spin": [{"atom": "Cu106", "spin": 0.36}, {"atom": "La8", "spin": 0.11, "from_the_added_atom_angstrom": 3.8, "bonds": "O at 2.26, O at 2.42, O at 2.43, O at 2.46, O at 2.67, O at 2.74, Cu at 3.81 Å"}, {"atom": "La3", "spin": 0.1, "from_the_added_atom_angstrom": 3.4, "bonds": "O at 2.35, O at 2.39, O at 2.40, O at 2.43, O at 2.46, Cu at 3.42 Å"}], "other_minima": [{"uncorrected_energy_over_this_in_hse06_ev": -0.11, "unpaired_electrons": 1, "carriers": "some trapped elsewhere in the film"}, {"uncorrected_energy_over_this_in_hse06_ev": 0.23, "unpaired_electrons": 1}], "unpaired_electrons_tried_in_either_method": [1], "starts": {"HSE06": 4, "r²SCAN": 24}, "largest_force_ev_per_angstrom": 0.009, "relaxed_positions_of_atoms_that_moved_over_0.15_angstrom": {"La1": [8.17, 5.27, 0.98], "La2": [9.49, 12.12, 7.8], "La3": [7.8, 1.93, 2.47], "La4": [2.23, 3.44, 7.04], "La5": [10.94, 7.19, 2.62], "La6": [4.46, 1.98, 0.31], "La7": [7.78, 2.23, 10.8], "La8": [10.6, 0.76, 4.96], "La9": [5.97, 7.77, 11.02], "La10": [8.03, 8.69, 8.35], "La11": [2.06, 0.67, 10.12], "La12": [5.71, 8.94, 5.0], "La14": [8.83, 5.07, 8.84], "La15": [12.06, 7.07, 8.17], "La16": [9.38, 9.32, 5.06], "La17": [0.18, 4.01, 10.88], "La19": [7.14, 2.67, 7.16], "La20": [7.81, 5.78, 4.77], "La22": [10.04, 7.42, 11.24], "La23": [2.06, 4.63, 1.67], "La25": [11.94, 10.61, 10.14], "La26": [4.92, 6.74, 2.05], "La27": [1.04, 10.53, 6.32], "La28": [3.39, 10.61, 11.95], "La30": [5.92, 11.81, 2.02], "La31": [2.71, 10.25, 3.13], "La32": [3.54, 8.85, 8.45], "La33": [8.27, 11.05, 11.27], "La35": [10.66, 11.2, 1.49], "La36": [7.76, 8.93, 1.74], "La37": [11.16, 2.18, 8.22], "La38": [-0.7, 4.44, 5.19], "La40": [1.76, 7.91, -0.44], "La41": [11.19, 1.08, 12.8], "O43": [1.23, 5.44, 6.29], "O44": [2.44, 9.14, 10.48], "O45": [12.32, 3.18, 1.85], "O46": [11.61, 0.37, 2.75], "O47": [8.11, 8.69, 11.05], "O48": [9.24, 7.34, 1.02], "O49": [8.31, 11.04, 1.11], "O51": [6.77, 7.43, 3.4], "O52": [9.54, 5.25, 3.02], "O53": [9.88, 7.21, 8.75], "O54": [2.74, 3.34, -1.05], "O55": [0.07, 11.9, 8.1], "O56": [11.68, 2.7, 5.91], "O57": [3.54, 5.6, 12.6], "O58": [7.44, 10.16, 3.87], "O59": [8.96, 4.53, 6.52], "O61": [3.68, 11.12, 7.43], "O62": [9.61, 4.88, 11.09], "O63": [6.67, 3.85, 9.07], "O65": [0.85, 5.49, 3.5], "O66": [4.26, 6.85, 9.69], "O67": [11.3, 9.7, -0.35], "O68": [1.4, 8.94, 4.59], "O69": [4.09, 7.56, 6.51], "O70": [7.24, 7.64, 6.27], "O71": [14.14, 14.47, 7.45], "O72": [5.38, 10.1, 0.51], "O74": [6.79, 4.16, 2.77], "O76": [7.3, 0.06, 10.13], "O77": [0.59, 5.4, 12.88], "O78": [6.32, 0.73, 1.03], "O79": [5.89, 3.03, 11.84], "O80": [8.74, 1.0, 6.51], "O81": [4.03, -0.3, 11.04], "O82": [12.36, 6.72, 10.34], "O83": [5.65, 0.66, 7.2], "O84": [7.08, 6.68, 9.14], "O85": [1.13, 8.84, 7.94], "O86": [6.54, 6.94, 0.39], "O88": [8.79, 0.2, 3.73], "O89": [9.94, -0.85, 12.45], "O90": [10.06, 7.14, 5.02], "O93": [1.08, -0.8, 11.7], "O95": [8.99, 2.4, 8.88], "O96": [4.0, 8.31, 3.49], "O97": [7.75, 10.72, 6.87], "O98": [8.86, 2.92, 0.52], "O99": [4.83, 11.18, 4.2], "O100": [2.09, 9.7, 1.04], "O101": [10.02, 9.35, 2.88], "O102": [9.68, 10.35, 9.27], "O103": [11.68, 4.42, 8.62], "O104": [3.79, 4.31, 8.35], "O105": [1.84, 12.05, 4.57], "Cu106": [10.68, 3.78, 2.63]}}, {"charge": "−1", "unpaired_electrons": 0, "carriers": "on or beside the defect", "lowest_of_the_charges_tried_at_fermi_levels": "above 3.93 eV", "formation_energy_in_r2scan_ev": 5.22, "correction_included_in_hse06_ev": -0.07, "bonds_of_the_added_Cu": "O at 2.00, La at 2.86, La at 2.93, La at 3.10, La at 3.18 Å", "other_minima": [{"uncorrected_energy_over_this_in_hse06_ev": 0.11, "unpaired_electrons": 0}, {"uncorrected_energy_over_this_in_hse06_ev": 0.3, "unpaired_electrons": 0}], "unpaired_electrons_tried_in_either_method": [0], "starts": {"HSE06": 4, "r²SCAN": 23}, "largest_force_ev_per_angstrom": 0.026, "relaxed_positions_of_atoms_that_moved_over_0.15_angstrom": {"La1": [8.2, 5.28, 0.99], "La2": [9.49, 12.12, 7.79], "La3": [7.76, 1.89, 2.45], "La4": [2.22, 3.42, 7.04], "La5": [10.96, 7.19, 2.6], "La6": [4.45, 1.97, 0.3], "La7": [7.79, 2.24, 10.8], "La8": [10.62, 0.89, 4.87], "La9": [5.97, 7.78, 11.02], "La10": [8.02, 8.71, 8.35], "La11": [2.03, 0.7, 10.16], "La12": [5.68, 8.96, 4.99], "La14": [8.84, 5.09, 8.83], "La15": [12.06, 7.08, 8.16], "La16": [9.33, 9.26, 5.06], "La17": [0.2, 4.01, 10.88], "La19": [7.17, 2.68, 7.15], "La20": [7.84, 5.78, 4.75], "La22": [10.06, 7.44, 11.22], "La23": [2.07, 4.62, 1.65], "La24": [5.39, -0.9, 9.04], "La25": [11.93, 10.65, 10.16], "La26": [4.93, 6.75, 2.05], "La27": [0.98, 10.52, 6.29], "La28": [3.39, 10.63, 11.93], "La30": [5.91, 11.79, 2.01], "La31": [2.68, 10.26, 3.11], "La32": [3.54, 8.87, 8.43], "La33": [8.26, 11.06, 11.27], "La35": [10.64, 11.2, 1.51], "La36": [7.76, 8.92, 1.73], "La37": [11.16, 2.17, 8.23], "La38": [-0.66, 4.46, 5.18], "La40": [1.79, 7.92, -0.46], "La41": [11.2, 1.14, 12.91], "O43": [1.27, 5.45, 6.29], "O44": [2.43, 9.16, 10.45], "O45": [12.59, 3.1, 1.64], "O46": [11.69, 0.3, 2.74], "O47": [8.11, 8.69, 11.05], "O48": [9.27, 7.37, 0.99], "O49": [8.29, 11.04, 1.11], "O51": [6.77, 7.43, 3.39], "O52": [9.54, 5.34, 2.96], "O53": [9.88, 7.23, 8.73], "O54": [2.75, 3.37, -1.11], "O55": [0.07, 11.91, 8.09], "O56": [11.74, 2.75, 5.99], "O57": [3.57, 5.61, 12.58], "O58": [7.4, 10.17, 3.85], "O59": [8.98, 4.55, 6.52], "O61": [3.74, 11.07, 7.37], "O62": [9.62, 4.89, 11.07], "O63": [6.67, 3.87, 9.05], "O65": [0.87, 5.47, 3.48], "O66": [4.25, 6.86, 9.68], "O67": [11.31, 9.71, -0.35], "O68": [1.38, 8.94, 4.55], "O69": [4.11, 7.57, 6.49], "O70": [7.33, 7.72, 6.22], "O71": [14.17, 14.45, 7.46], "O72": [5.37, 10.08, 0.49], "O74": [6.8, 4.16, 2.78], "O76": [7.3, 0.08, 10.13], "O77": [0.62, 5.41, 12.87], "O78": [6.29, 0.7, 0.99], "O79": [5.89, 3.02, 11.82], "O80": [8.8, 1.01, 6.5], "O81": [4.0, -0.3, 11.02], "O82": [12.36, 6.73, 10.33], "O83": [5.67, 0.68, 7.18], "O84": [7.08, 6.7, 9.11], "O85": [1.15, 8.83, 7.91], "O86": [6.55, 6.94, 0.38], "O88": [8.81, 0.17, 3.72], "O89": [9.93, -0.83, 12.47], "O90": [10.1, 7.12, 5.02], "O91": [10.54, 11.08, 5.82], "O93": [1.07, -0.8, 11.71], "O95": [8.98, 2.42, 8.86], "O96": [3.99, 8.32, 3.48], "O97": [7.69, 10.75, 6.9], "O98": [8.83, 2.94, 0.52], "O99": [4.78, 11.17, 4.16], "O100": [2.13, 9.67, 1.01], "O101": [9.99, 9.33, 2.88], "O102": [9.68, 10.36, 9.29], "O103": [11.7, 4.43, 8.62], "O104": [3.8, 4.32, 8.33], "O105": [1.83, 12.04, 4.59], "Cu106": [10.17, 3.45, 3.03]}}]}